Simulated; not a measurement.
{"formula": "C4H2N2NiO5S", "space_group": "P2_1", "property": "orbital make-up of the electronic states", "method": {"name": "r²SCAN+rVV10, with Löwdin's projections of the states", "program": "our DFT code", "known_error": "In our tests on 61 crystals, our DFT code and VASP agreed within 0.05 eV on a centre and 1 point on a share nine times in ten, but another choice of orbitals often changes a share by 10 to 60% of itself, and typically moves a centre by 0.1 eV, or by 0.3 for an early metal's d and 0.7 for a metal's p."}, "notes": ["Our DFT code projects the states on free atoms' orbitals, made orthogonal by Löwdin's method, and our own script averages over energy, so counts and shares are approximate.", "A shell's centre is the mean energy of the middle 80% of its filled states, over all its element's atoms, and its marks are the means around their 10% and 90% points. Its count includes its share of the bonds, so a formally empty shell has one too.", "Energies are from the valence-band top, and states are counted down to −12 eV. A shell may have gaps between its marks, so its centre is a mean and needn't be a level. Weight in a distant band can pull a mark far out, and the centre too.", "The shares of the highest filled and the lowest empty state are means over any states that are degenerate with them. Those within 0.3 eV can differ, since a flatter band nearby can outweigh that state.", "The rest of the states lies in shells that aren't named, such as most elements' outer s, or in no orbital, as between the atoms. Most metals' empty p shells aren't projected on, so their neighbours' counts and shares take in part of that weight.", "The remaining notes are on the crystal's structure and ground state.", "Without a U, the gap in r²SCAN+rVV10 of a compound with moments on an open d shell can be several times too narrow.", "r²SCAN+rVV10 can choose the wrong magnetic order, or give one to a crystal that really has none."], "caution": "Some of these results are doubtful; see the notes after them.", "values": {"filled_shells": {"Ni 3d": {"electrons_per_atom": 8.2, "centre_eV": -1.32, "lower_mark_eV": -4.4, "upper_mark_eV": -0.1}, "C 2p": {"electrons_per_atom": 2.2, "centre_eV": -6.59, "lower_mark_eV": -11.2, "upper_mark_eV": -1.8}, "O 2p": {"electrons_per_atom": 4.8, "centre_eV": -3.82, "lower_mark_eV": -7.8, "upper_mark_eV": -1.0}, "N 2p": {"electrons_per_atom": 3.6, "centre_eV": -5.24, "lower_mark_eV": -10.1, "upper_mark_eV": -2.5}, "H 1s": {"electrons_per_atom": 0.4, "centre_eV": -7.72, "lower_mark_eV": -9.0, "upper_mark_eV": -4.6}, "S 3p": {"electrons_per_atom": 3.1, "centre_eV": -4.57, "lower_mark_eV": -9.4, "upper_mark_eV": -1.4}}, "shares_within_0.3_eV_of_the_valence_band_top_percent": {"Ni 3d": 57, "O 2p": 34, "N 2p": 4, "C 2p": 2, "S 3p": 1, "the rest": 3}, "shares_within_0.3_eV_of_the_conduction_band_bottom_percent": {"N 2p": 43, "S 3p": 26, "C 2p": 17, "O 2p": 7, "Ni 3d": 3, "the rest": 4}, "shares_of_the_highest_filled_state_percent": {"O 2p": 54, "Ni 3d": 39, "N 2p": 1, "C 2p": 1, "the rest": 3}, "shares_of_the_lowest_empty_state_percent": {"N 2p": 43, "S 3p": 23, "C 2p": 19, "O 2p": 9, "Ni 3d": 3, "the rest": 4}}, "structure": {"cell": {"a": 7.037, "b": 7.018, "c": 12.971, "beta": 91.44}, "sites": [["Ni", "2a", 0.2054, 0, 0.3191], ["Ni", "2a", 0.2795, 0.996, 0.8201], ["C", "2a", 0.0917, 0.6901, 0.192], ["C", "2a", 0.1904, 0.824, 0.121], ["C", "2a", 0.2026, 0.6588, 0.9352], ["C", "2a", 0.228, 0.8133, 0.0146], ["C", "2a", 0.4029, 0.9243, 0.5103], ["C", "2a", 0.4195, 0.9302, 0.6191], ["C", "2a", 0.4235, 0.3703, 0.3064], ["C", "2a", 0.451, 0.407, 0.5717], ["O", "2a", -0.0052, 0.5601, 0.152], ["O", "2a", 0.0646, 0.5866, 0.6718], ["O", "2a", 0.1064, 0.7304, 0.2868], ["O", "2a", 0.1745, 0.4916, 0.9601], ["O", "2a", 0.2212, 0.717, 0.8425], ["O", "2a", 0.2806, 0.3913, 0.5481], ["O", "2a", 0.289, 0.2762, 0.3404], ["O", "2a", 0.3585, 0.2721, 0.8295], ["O", "2a", 0.4491, 0.4145, 0.2134], ["O", "2a", 0.4811, 0.9189, 0.3361], ["N", "2a", 0.2259, 0.9624, 0.4771], ["N", "2a", 0.2351, 0.993, 0.1613], ["N", "2a", 0.257, 0.9816, 0.6621], ["N", "2a", 0.3002, 0.9752, 0.9798], ["H", "2a", 0.1276, 0.6221, 0.7379], ["H", "2a", 0.1477, 0.4957, 0.6359], ["H", "2a", 0.2751, 0.3586, 0.8681], ["H", "2a", 0.4024, 0.3366, 0.767], ["S", "2a", 0.0916, 0.0106, 0.5734], ["S", "2a", 0.3179, 0.1317, 0.0719]], "relaxed_in": "r²SCAN+rVV10", "starting_structure": "a measured one from the Crystallography Open Database"}, "ground_state": {"method": "r²SCAN+rVV10", "program": "our DFT code", "energy_above_hull_meV_per_atom": 178, "magnetic_order": "antiferromagnetic"}, "notes_on_the_results": {"notes": ["What a shell has below the lowest energy that is counted, as in the 2s bands of N, O and F, is left out, so its count can be short. That limit may run through a band here, so the marks and centres of C 2p and N 2p may depend on it."]}, "run_times": {"this_property": ["Our DFT code, r²SCAN+rVV10 single point with density of states (60 atoms, 48 k-points, 320-point k-mesh for the density of states, spin-polarised): 19 min on 16 vCPUs (Intel Xeon)."]}}